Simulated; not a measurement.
{"formula": "Ba2YbAmO6", "space_group": "C2/m", "property": "orbital make-up of the electronic states", "method": {"name": "r²SCAN, with Löwdin's projections of the states", "program": "our DFT code", "known_error": "In our tests on 61 crystals, our DFT code and VASP agreed within 0.05 eV on a centre and 1 point on a share nine times in ten, but another choice of orbitals often changes a share by 10 to 60% of itself, and typically moves a centre by 0.1 eV, or by 0.3 for an early metal's d and 0.7 for a metal's p."}, "notes": ["Our DFT code projects the states on free atoms' orbitals, made orthogonal by Löwdin's method, and our own script averages over energy, so counts and shares are approximate.", "A shell's centre is the mean energy of the middle 80% of its filled states, over all its element's atoms, and its marks are the means around their 10% and 90% points. Its count includes its share of the bonds, so a formally empty shell has one too.", "What a shell has below the lowest energy that is counted, as in the 2s bands of N, O and F, is left out, so its count can be short.", "Energies are from the valence-band top, and states are counted down to −12 eV, or −17 for Ba 5p. A shell may have gaps between its marks, so its centre is a mean and needn't be a level. Weight in a distant band can pull a mark far out, and the centre too.", "In reality the 5f states of Am are much changed by spin–orbit coupling and by correlation, which are left out, so their figures are only a rough guide.", "The shares of the highest filled and the lowest empty state are means over any states that are degenerate with them. Those within 0.3 eV can differ, since a flatter band nearby can outweigh that state.", "The rest of the states lies in shells that aren't named, such as most elements' outer s, or in no orbital, as between the atoms. Most metals' empty p shells aren't projected on, so their neighbours' counts and shares take in part of that weight.", "The empty d shell of Ba is projected on for the shares, and not for the counts.", "The d shells of Ba, Yb and Am are wide enough to take in part of the neighbours' states, so their weight in the filled states can be too high.", "These states are calculated without spin–orbit coupling, which would split Ba 5p and Yb 4f.", "The remaining notes are on the crystal's structure and ground state.", "Nearly all the compounds of Am from which the hull is built are copies of like elements' compounds, so a missing competing phase is likelier than usual.", "r²SCAN binds trivalent Yb too weakly, by about 0.6 eV for each Yb atom beyond its usual error, and divalent YbCl₂ by 0.4, in our tests against measurement. It also puts Yb's filled 4f levels too high, which narrows the gap of a compound of divalent Yb or closes it.", "A partly filled 5f shell has several states in r²SCAN, and a calculation can end in one that is up to 0.1 eV per atom above the lowest, with another gap and another ranking of the magnetic orders. In our tests against measurement, r²SCAN bound trivalent americium too weakly, by about 0.8 eV for each Am atom, and tetravalent by 0.4. So it can make americium divalent where it really isn't.", "The ground state's moments on americium are the spins alone, without the orbital moments that spin–orbit coupling brings. In trivalent americium, the usual kind, the orbital moment cancels the spin, so americium may really have no moment.", "r²SCAN puts the filled 5f levels of americium too high and the empty ones too low, so the real gap may be much wider than r²SCAN's, as it was by 1.5 to 2 eV in our tests of three dioxides.", "With spin–orbit coupling a gap in r²SCAN is usually too narrow, so it needn't be nearer the real one than the gap without.", "r²SCAN can choose the wrong magnetic order, or give one to a crystal that really has none."], "caution": "The crystal's structure or ground state is in some doubt; see the notes after the results.", "values": {"filled_shells": {"Ba 5p": {"electrons_per_atom": 5.9, "centre_eV": -11.33, "lower_mark_eV": -11.5, "upper_mark_eV": -10.5}, "Yb 5d": {"electrons_per_atom": 1.3, "centre_eV": -2.96, "lower_mark_eV": -7.1, "upper_mark_eV": -1.7}, "Yb 4f": {"electrons_per_atom": 13.0, "centre_eV": -1.49, "lower_mark_eV": -2.7, "upper_mark_eV": -0.5}, "Am 6d": {"electrons_per_atom": 1.6, "centre_eV": -3.23, "lower_mark_eV": -6.9, "upper_mark_eV": -2.4}, "Am 5f": {"electrons_per_atom": 5.8, "centre_eV": -1.23, "lower_mark_eV": -2.8, "upper_mark_eV": -0.1}, "O 2p": {"electrons_per_atom": 4.9, "centre_eV": -2.3, "lower_mark_eV": -3.6, "upper_mark_eV": -0.9}}, "shares_within_0.3_eV_of_the_valence_band_top_percent": {"Am 5f": 55, "O 2p": 28, "Yb 4f": 12, "Ba 5d": 2, "Yb 5d": 1, "the rest": 2}, "shares_within_0.3_eV_of_the_conduction_band_bottom_percent": {"Yb 4f": 87, "O 2p": 6, "Am 5f": 5, "the rest": 1}, "shares_of_the_highest_filled_state_percent": {"Am 5f": 51, "O 2p": 41, "Yb 4f": 4, "Ba 5d": 1, "the rest": 3}, "shares_of_the_lowest_empty_state_percent": {"Yb 4f": 89, "Am 5f": 5, "O 2p": 4, "Ba 5d": 1, "the rest": 1}}, "structure": {"cell": {"a": 10.504, "b": 6.073, "c": 6.104, "beta": 125.37}, "sites": [["Ba", "4i", 0.25, 0, 0.7461], ["Yb", "2a", 0, 0, 0], ["Am", "2d", 0, 0.5, 0.5], ["O", "4i", 0.2546, 0, 0.1979], ["O", "8j", 0.031, 0.2543, 0.2855]], "relaxed_in": "r²SCAN", "starting_structure": "a guess, made by putting other elements into another crystal's structure, with its cell estimated from like compounds, by learned potentials and a fit to DFT's volumes"}, "ground_state": {"method": "r²SCAN", "program": "our DFT code", "energy_above_hull_meV_per_atom": 0, "magnetic_order": "antiferromagnetic"}, "notes_on_the_results": {"notes": ["The highest energy at which Ba 5p holds most of the states is −11.14 eV, and the next band begins 6.90 eV above that.", "The remaining notes are on the crystal's structure and ground state.", "The crystal's relaxation began in space group P2_1/c with 20 atoms in the primitive cell, and ended within 0.03 Å of the higher symmetry of space group C2/m.", "One compound that might be among its lowest competing phases, Yb₁₅AmO₂₄ (structure by analogy, space group C2, with 40 atoms in its primitive cell), went uncalculated, so the energy above the hull may be too low."]}, "run_times": {"this_property": ["Our DFT code, r²SCAN single point with density of states, 2 runs (40 atoms, 45 k-points, 324-point k-mesh for the density of states, spin-polarised): 12 to 14 min each on 16 vCPUs (Intel Xeon).", "Of these, the runs added for the analysis of the shells (methods run: r²SCAN) used 3.7 vCPU-hours.", "Of these, the runs added for the analysis of the band edges (methods run: r²SCAN) used 3.1 vCPU-hours.", "A calculation may also rest on runs that weren't added for it."]}}